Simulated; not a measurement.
{"formula": "MnHBr4", "space_group": "P-1", "property": "effective masses", "method": {"name": "r²SCAN+U+rVV10 without spin–orbit coupling or phonons, as the bare bands' conductivity masses, averaged over each edge's carriers at 300 K", "program": "The DFT code and BoltzTraP2 26.3.1"}, "notes": ["A carrier's mass is the harmonic mean over directions.", "The distance to the next band is the least at one k-point, among the states within 0.1 eV of the edge.", "The moments are held in their order, which a real crystal may have lost at 300 K. Another order, even of nearly the same energy, can halve or double a heavy mass.", "These masses can depend strongly on the U, and with the same U two codes differed by a quarter in one of our tests. Real carriers in such a crystal may hop as small polarons, which are left out.", "Coordinates of k are in the reciprocal axes of the conventional cell.", "The remaining notes are on the crystal's structure and ground state.", "In our tests on five chlorides and bromides, the gap in r²SCAN with a U was up to 1.5 eV too narrow.", "r²SCAN+U+rVV10 can choose the wrong magnetic order, or give one to a crystal that really has none."], "caution": "Some of these results are doubtful; see the notes after them.", "structure": {"cell": {"a": 6.1, "b": 6.407, "c": 7.791, "alpha": 86.12, "beta": 86.53, "gamma": 87.37}, "sites": [["Mn", "2i", 0.0108, 0.2561, 0.377], ["H", "2i", 0.4524, 0.7819, 0.8556], ["Br", "2i", 0.2324, 0.4321, 0.63], ["Br", "2i", 0.2361, 0.9219, 0.3905], ["Br", "2i", 0.2491, 0.9183, 0.8743], ["Br", "2i", 0.2534, 0.4033, 0.1465]], "relaxed_in": "r²SCAN+U+rVV10 (U = 1.7 eV on Mn)", "starting_structure": "a calculated one from the Alexandria database"}, "values": {"electron_mass_mₑ": 3.1, "electron_masses_by_direction_mₑ": {"along [1−10]": 1.2, "at 2° from [11−1]": 11, "at 8° from [111]": 28}, "electron_density_of_states_mass_mₑ": 5.0, "effective_density_of_conduction_states_at_300_K_per_cm3": 2.8e+20, "conduction_bottom_at": "zone-boundary point k = (0.5, 0.5, 0)", "distance_to_the_next_conduction_band_of_its_spin_eV": 2.63, "hole_mass_mₑ": 2.3, "hole_masses_by_direction_mₑ": {"at 11° from c": 1.6, "at 23° from a": 2.7, "at 23° from the normal to the ac plane": 2.9}, "hole_density_of_states_mass_mₑ": 2.0, "effective_density_of_valence_states_at_300_K_per_cm3": 7.3e+19, "valence_top_at": "zone-boundary point k = (0, 0.5, 0)", "distance_to_the_next_valence_band_of_its_spin_eV": 0.09}, "ground_state": {"method": "r²SCAN+U+rVV10", "program": "dft", "energy_above_hull_meV_per_atom": 62, "magnetic_order": "antiferromagnetic"}, "notes_on_the_results": {"notes": ["The gap of these bands, 0.59 eV, is well under HSE06's, 1.38, but HSE06 can overstate the gaps of such compounds, so either may be the nearer.", "The real crystal may be a metal, without these band edges.", "The remaining notes are on the crystal's structure and ground state.", "The crystal's relaxation began in space group C2/c with 12 atoms in the primitive cell, and didn't keep that symmetry.", "Against the structure on which the magnetic orders were first compared, the lowest one's relaxation strains the crystal by up to 19.3% and shifts atoms by up to 1.10 Å."], "on_the_method": {"known_error": "We have no test on magnets or on bands as narrow as its electrons', whose masses depend strongly on the functional and the U, and whose real carriers often hop as small polarons."}}, "run_times": {"this_property": ["r²SCAN+U+rVV10 single point with band energies, 5 runs (12 atoms, 140 k-points, spin-polarised): from 31 s to 93 s (both of those: bands at 320 k-points) on 16 vCPUs, summing to 4.3 min.", "BoltzTraP2, band interpolation and Boltzmann transport (12 atoms, 12 bands, 634 irreducible k-points): 12 s on 4 vCPUs (AMD EPYC).", "Together these used 70 vCPU-minutes."]}}